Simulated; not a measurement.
{"formula": "PaPuV2O8", "space_group": "P1", "property": "orbital make-up of the electronic states", "method": {"name": "r²SCAN+U (U = 1 eV on Pu and 1 eV on V), with Löwdin's projections of the states", "program": "dft", "known_error": "We haven't tested it with a U on an f shell, and without a U another choice of orbitals often changes a share by 10 to 60% of itself, and typically moves a centre by 0.1 eV, or by 0.3 for an early metal's d and 0.7 for a metal's p."}, "notes": ["The DFT code projects the states on free atoms' orbitals, made orthogonal by Löwdin's method, and our own script averages over energy, so counts and shares are approximate.", "A shell's centre is the mean energy of the middle 80% of its filled states, over all its element's atoms, and its marks are the means around their 10% and 90% points. Its count includes its share of the bonds, so a formally empty shell has one too.", "What a shell has below the lowest energy that is counted, as in the 2s bands of N, O and F, is left out, so its count can be short.", "Energies are from the valence-band top, and states are counted down to −12 eV. A shell may have gaps between its marks, so its centre is a mean and needn't be a level. Weight in a distant band can pull a mark far out, and the centre too.", "The U lowers the filled states of the shell that it acts on and raises the empty ones, so these figures depend on its size.", "In reality the 5f states of Pa and Pu are much changed by spin–orbit coupling and by correlation, which are left out, so their figures are only a rough guide.", "The shares of the highest filled and the lowest empty state are means over any states that are degenerate with them. Those within 0.3 eV can differ, since a flatter band nearby can outweigh that state.", "The rest of the states lies in shells that aren't named, such as most elements' outer s, or in no orbital, as between the atoms. Most metals' empty p shells aren't projected on, so their neighbours' counts and shares take in part of that weight.", "The d shells of Pa and Pu are wide enough to take in part of the neighbours' states, so their weight in the filled states can be too high.", "The remaining notes are on the crystal's structure and ground state.", "Few compounds of Pa have been made, so a missing competing phase is likelier than usual.", "In our tests on oxides, the gap in r²SCAN with a U missed measured ones by 0.5 eV on average, and was about as often too wide as too narrow.", "r²SCAN+U can choose the wrong magnetic order, or give one to a crystal that really has none.", "With a U, an order of the d orbitals can distort a crystal far more than it really does."], "caution": "The crystal's structure or ground state is in some doubt; see the notes after the results.", "values": {"filled_shells": {"Pa 6d": {"electrons_per_atom": 1.5, "centre_eV": -5.33, "lower_mark_eV": -6.5, "upper_mark_eV": -3.2}, "Pa 5f": {"electrons_per_atom": 1.4, "centre_eV": -3.77, "lower_mark_eV": -5.4, "upper_mark_eV": -1.6}, "Pu 6d": {"electrons_per_atom": 1.3, "centre_eV": -5.1, "lower_mark_eV": -6.4, "upper_mark_eV": -2.9}, "Pu 5f": {"electrons_per_atom": 4.7, "centre_eV": -2.63, "lower_mark_eV": -4.6, "upper_mark_eV": -1.7}, "V 3d": {"electrons_per_atom": 3.0, "centre_eV": -3.34, "lower_mark_eV": -6.0, "upper_mark_eV": -0.3}, "O 2p": {"electrons_per_atom": 4.8, "centre_eV": -4.22, "lower_mark_eV": -6.1, "upper_mark_eV": -2.4}}, "shares_within_0.3_eV_of_the_valence_band_top_percent": {"V 3d": 66, "O 2p": 21, "Pu 5f": 7, "Pa 5f": 4, "Pu 6d": 1, "Pa 6d": 1, "the rest": 1}, "shares_within_0.3_eV_of_the_conduction_band_bottom_percent": {"Pu 5f": 62, "V 3d": 22, "O 2p": 8, "Pa 5f": 4, "Pu 6d": 1, "Pa 6d": 1, "the rest": 2}, "shares_of_the_highest_filled_state_percent": {"V 3d": 67, "O 2p": 25, "Pa 5f": 3, "Pu 5f": 2, "Pu 6d": 1, "the rest": 1}, "shares_of_the_lowest_empty_state_percent": {"Pu 5f": 82, "V 3d": 8, "O 2p": 6, "Pa 6d": 2, "Pa 5f": 1, "the rest": 2}, "other_spins_edge_below_the_valence_band_top_eV": 2.02, "other_spins_edge_above_the_conduction_band_bottom_eV": 0.86, "top_and_bottom_have_opposite_spins": false}, "structure": {"cell": {"a": 4.981, "b": 5.26, "c": 6.397, "alpha": 111.12, "beta": 109.57, "gamma": 97.05}, "sites": [["Pa", "1a", 0, 0, 0], ["Pu", "1a", 0.2311, 0.7248, 0.4616], ["V", "1a", 0.4567, 0.4541, 0.907], ["V", "1a", 0.7699, 0.2675, 0.5447], ["O", "1a", 0.0594, 0.1045, 0.6628], ["O", "1a", 0.1813, 0.6634, 0.8012], ["O", "1a", 0.3082, 0.4104, 0.1428], ["O", "1a", 0.4093, 0.0183, 0.3207], ["O", "1a", 0.6141, 0.5678, 0.6654], ["O", "1a", 0.6262, 0.1407, 0.7904], ["O", "1a", 0.8363, 0.7346, 0.1449], ["O", "1a", 0.903, 0.303, 0.3127]], "relaxed_in": "r²SCAN+U (U = 1 eV on Pu and 1 eV on V)", "starting_structure": "a calculated one from the Alexandria database"}, "ground_state": {"method": "r²SCAN+U", "program": "dft", "energy_above_hull_meV_per_atom": 39, "magnetic_order": "ferromagnetic"}, "notes_on_the_results": {"notes": ["The remaining notes are on the crystal's structure and ground state.", "The crystal's structure is within 0.1 Å of space group C2.", "The crystal's relaxation began in space group I-4 with 12 atoms in the primitive cell, and didn't keep that symmetry.", "The ground state's moments on plutonium are the spins alone, without the orbital moments that spin–orbit coupling brings. The real moments on plutonium, and their order, may be quite different, or they may vanish.", "The electrons with a U may settle in several states, and this is the lowest that a search found in this cell."]}, "run_times": {"this_property": ["r²SCAN+U single point with density of states (48 atoms, 75 k-points, 360-point k-mesh for the density of states, spin-polarised): 45 min on 16 vCPUs (Intel Xeon)."]}}